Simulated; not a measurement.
{"formula": "Zr2Co2Ag", "space_group": "P4/mbm", "property": "magnetic moments under pressure", "method": {"name": "r²SCAN, from cells of slightly less and more volume with the shape and atoms relaxed, at 0 K", "program": "dft", "known_error": "In our tests of r²SCAN on three strongly magnetic metals, the net moment's fall with pressure was within 12% of the measured one in two of them, but three times too small in YFe₂, and in 29 crystals whose d ln m/d ln V was 1 or more, another meta-GGA found no magnetic order in half, and typically differed by a factor of two in the rest."}, "notes": ["The remaining notes are on the crystal's structure and ground state.", "r²SCAN puts the magnetic metals Cr, Fe and Co too low in energy beside many of their compounds, so one that has been made can seem unstable, most of all where that element is among its competing phases.", "r²SCAN can give a metal moments that are too large, or that the real one lacks, and can choose the wrong order."], "values": {"log_moment_slope_with_log_volume": 1.61, "hydrostatic_bulk_modulus_GPa": 128}, "structure": {"cell": {"a": 7.129, "c": 3.283}, "sites": [["Zr", "4g", 0.1751, 0.6751, 0], ["Co", "4h", 0.3808, 0.8808, 0.5], ["Ag", "2b", 0, 0, 0.5]], "relaxed_in": "r²SCAN", "starting_structure": "a calculated one from the Alexandria database"}, "ground_state": {"method": "r²SCAN", "program": "dft", "energy_above_hull_meV_per_atom": 94, "magnetic_order": "antiferromagnetic"}, "notes_on_the_results": {"notes": ["With 2% less and more volume (steps of 0.02 in ln V), and the shape and atoms relaxed, in the same magnetic order, the pressure changes by +2.67 and −2.44 GPa, which is a bulk modulus of 128 GPa. Each 1% of volume changes a by 0.32% and c by 0.35%.", "The integral of the spin density's size, which is 0.68 μB per atom, changes by −3.28% when squeezed and by +3.15% when stretched, so d ln m/d ln V is 1.61."]}, "run_times": {"this_property": ["r²SCAN relaxation in a fixed cell, 5 runs (10 atoms, 500 k-points, spin-polarised): from 31 s (2 steps) to 63 s (3 steps) on 16 vCPUs (Intel Xeon), summing to 3.5 min."]}}